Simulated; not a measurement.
{"formula": "CaGeO3", "space_group": "Pnma", "property": "the elastic constants, and the bulk, shear and Young's moduli", "method": {"name": "small strains, starting from the crystal as relaxed in r²SCAN", "program": "our DFT code", "run_in": "r²SCAN", "as_run": ["Our DFT code strained the relaxed crystal, in r²SCAN."], "in_general": "The cell is strained slightly along each independent direction, its atoms are relaxed, and the elastic constants are read from the stresses, in the ground state's own method and magnetic order. The moduli are Hill's means for a dense polycrystal at 0 K. They say how a perfect crystal gives at first, and nothing of when it yields or breaks. Our DFT code, VASP or ABINIT gives the forces and stresses, and our own scripts fit the constants to them. Outside our DFT code they also relax the atoms, and they correct VASP's stress for its cutoff."}, "notes": ["Our DFT code strained the relaxed crystal, in r²SCAN."], "structure": {"cell": {"a": 5.285, "b": 7.449, "c": 5.261}, "sites": [["Ca", "4c", 0.035, 0.25, 0.493], ["Ge", "4a", 0, 0, 0], ["O", "4c", 0.4882, 0.25, 0.5676], ["O", "8d", 0.2145, 0.5351, 0.7136]], "relaxed_in": "r²SCAN", "starting_structure": "a calculated one from the Materials Project"}, "values": {"bulk_modulus_in_GPa": 199, "shear_modulus_in_GPa": 116, "Young's_modulus_in_GPa": 292}, "notes_on_the_results": {"notes": ["Elastic constants in GPa (atoms relaxed under strains of about 1%, x along a and y in the plane of a and b): C₁₁ = 341, C₁₂ = 127, C₁₃ = 113, C₂₂ = 333, C₂₃ = 146, C₃₃ = 348, C₄₄ = 134, C₅₅ = 95.5, C₆₆ = 150.", "A polycrystal, by Hill's mean: bulk modulus 199 GPa, shear modulus 116 GPa, Young's modulus 292 GPa, Poisson's ratio 0.26."]}, "run_times": {"this_calculation": ["Our DFT code, r²SCAN relaxation in a fixed cell for the elastic constants, 7 runs (20 atoms, 96 k-points): from 17 s (3 steps) to 90 s (5 steps) on 4 vCPUs, summing to 4.2 min."]}}